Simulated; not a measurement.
{"formula": "Ca3Mg2Al4", "space_group": "C2/m", "property": "plasma frequency and Fermi velocity", "method": {"name": "r²SCAN", "program": "The DFT code and BoltzTraP2 26.3.1", "known_error": "In our tests on 28 metals, its plasma frequencies missed the measured ones by 13% in the median and were mostly too high, most of all in the magnets Fe and FeSn, at 1.7 and 2.6 times the measured."}, "notes": ["BoltzTraP2 interpolated the bands from 2017 irreducible k-points. The sums over the Fermi surface are at 300 K, without spin–orbit coupling. The plasma frequency is Drude's, unscreened. All electrons are taken to have one mean free path λ, which isn't calculated. Correlations that make electrons heavier are left out."], "structure": {"cell": {"a": 11.14, "b": 4.838, "c": 9.139, "beta": 117.99}, "sites": [["Ca", "2a", 0, 0, 0], ["Ca", "4i", 0.3444, 0, 0.3247], ["Mg", "4i", 0.3521, 0, 0.6812], ["Al", "4i", 0.0388, 0, 0.378], ["Al", "4i", 0.2437, 0, 0.9185]], "relaxed_in": "r²SCAN", "starting_structure": "a calculated one from the Alexandria database"}, "values": {"plasma_frequency_eV": 3.13, "rms_fermi_velocity_1e5_m_per_s": 5.29, "resistivity_times_mean_free_path_1e-16_ohm_m2": 28.5, "lowest_plasma_frequency_eV": 2.65, "highest_plasma_frequency_eV": 3.57, "resistivity_times_mean_free_path_along_best_axis_1e-16_ohm_m2": 23.5, "resistivity_times_mean_free_path_along_worst_axis_1e-16_ohm_m2": 34.6}, "ground_state": {"method": "r²SCAN", "program": "dft", "energy_above_hull_meV_per_atom": 78, "magnetic_order": "none"}, "notes_on_the_results": {"notes": ["The plasma frequency is 3.57 eV at 9° from [10−1], 3.09 along b and 2.65 at 4° from [101], with a root mean square of 3.13. On their own k-mesh, these sums have 0.32 states per eV and atom at the Fermi level.", "The resistivity times λ is 23.5 × 10⁻¹⁶ Ω m² at 10° from [10−1], 29.8 along b and 34.6 at 3° from [101], with a harmonic mean of 28.5."]}, "run_times": {"this_property": ["r²SCAN single point with band energies, 7 runs (9 atoms, 240 k-points): from 9 s (bands at 320 k-points) to 28 s (bands at 2,017 k-points) on 16 vCPUs (AMD EPYC), summing to 1.7 min.", "BoltzTraP2, band interpolation and Boltzmann transport, 4 runs (9 atoms, 5 bands): from 3 s (104 irreducible k-points) to 24 s (2,017 irreducible k-points) on 4 vCPUs (AMD EPYC), summing to 37 s.", "Together these used 29 vCPU-minutes."]}}